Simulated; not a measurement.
{"formula": "NaCrV2O7", "space_group": "C2", "property": "magnetic ground state among collinear orders", "method": {"name": "r²SCAN+U (U = 1 eV on Cr and 1 eV on V)", "program": "dft", "known_error": "On oxides and halides with a U in our tests, it told rightly whether a magnet has a net moment or is an antiferromagnet in 158 of 184, missed measured ordered moments by 0.3 μB on average, and gave an order to 10 of 11 that really have none. Its competing phases and elements may have used any of our builds. Put on one zero, their energies agreed within 0.13 meV per atom in nine of ten, but about one magnetic run in fifty ended in another state."}, "notes": ["The moments are spins alone, and a site's is that within a sphere whose radius is about 0.4 of its atom's shortest bond.", "In our tests on oxides, the gap in r²SCAN with a U missed measured ones by 0.5 eV on average, and was about as often too wide as too narrow."], "caution": "Some of these results are doubtful; see the notes after them.", "values": {"magnetic_order": "antiferromagnetic", "kind_of_order_is_decided_in_this_method": true, "net_moment_μB_per_formula_unit": 0.0, "site_moments_μB": {"Cr": [2.38, -2.38]}, "list_of_orders": [{"order": "the ground state's order (spins opposed in none of the Cr–Cr pairs at 4.75 Å and all at 5.46 Å)", "energy_meV_per_magnetic_atom": -1.5}, {"order": "spins opposed in none of the Cr–Cr pairs at 4.75 Å and half at 5.46 Å", "energy_meV_per_magnetic_atom": -0.8}, {"order": "spins opposed in all of the Cr–Cr pairs at 4.75 Å and all at 5.46 Å", "energy_meV_per_magnetic_atom": -0.2}, {"order": "spins opposed in all of the Cr–Cr pairs at 4.75 Å and half at 5.46 Å", "energy_meV_per_magnetic_atom": -0.1}, {"order": "parallel spins", "energy_meV_per_magnetic_atom": 0}]}, "structure": {"cell": {"a": 7.135, "b": 8.259, "c": 4.753, "beta": 102.84}, "sites": [["Na", "2a", 0, 0, 0], ["Cr", "2a", 0, 0.6129, 0], ["V", "4c", 0.2092, 0.2652, 0.4181], ["O", "2b", 0, 0.1736, 0.5], ["O", "4c", 0.1225, 0.785, 0.2695], ["O", "4c", 0.1469, 0.4445, 0.2569], ["O", "4c", 0.2177, 0.6349, 0.811]], "relaxed_in": "r²SCAN+U (U = 1 eV on Cr and 1 eV on V)", "starting_structure": "a calculated one from the Open Quantum Materials Database"}, "ground_state": {"method": "r²SCAN+U", "program": "dft", "energy_above_hull_meV_per_atom": 10}, "notes_on_the_results": {"notes": ["By their coarse meshes of k-points, the list's energies can be several meV off.", "Spins are parallel out to 4.75 Å, and opposed in all of the Cr–Cr pairs at 5.46 Å and in all at 6.70 Å. The spins form alternating (010) layers, 4.1 Å apart.", "This is the lowest state found from seven collinear starts. The list's distances and energies, per Cr, are from rougher runs with fewer k-points, on the structure relaxed from parallel spins. With the full k-points, and relaxed only where that promised a gain, this state lies 1.5 meV per Cr below parallel spins. Relaxing this order promised next to no gain, so its structure is the one to which the parallel start relaxed. The list leaves out further states, from +0.3 up."]}}